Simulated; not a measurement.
{"material": "YGa₀.₇₅Sc₀.₂₅O₃/LaAl₀.₇₅Ga₀.₂₅O₃ on YGa₀.₇₅Sc₀.₂₅O₃(001)", "family": "junctions of perovskite oxides", "design": {"substrate": "YGa0.75Sc0.25O3", "face": "001", "first": "YGa0.75Sc0.25O3", "second": "LaAl0.75Ga0.25O3"}, "junction": "YGa₀.₇₅Sc₀.₂₅O₃/LaAl₀.₇₅Ga₀.₂₅O₃ on YGa₀.₇₅Sc₀.₂₅O₃(001)", "structure": "perovskite", "substrate": "YGa₀.₇₅Sc₀.₂₅O₃", "face": "(001)", "method": {"program": "dft", "version": "0.2.0 for most permittivities and relaxations of superlattices", "settings": "PAW at 520 eV. Each layer is relaxed in r²SCAN as a strained bulk crystal. Its band edges are those of a dielectric-dependent hybrid, which is PBE0 with its share of exact exchange set once to the inverse of the layer's electronic permittivity in r²SCAN. r²SCAN adds the shifts from a finer k-mesh and from spin–orbit coupling. The potentials at the atoms of an r²SCAN superlattice line up the two layers, whose middles are held while the interfaces relax, and the barriers are the mean of its two interfaces'."}, "check_against_measurements": {"summary": "The barrier for holes was compared with five measured junctions (Schafranek et al., 2011; Treske et al., 2015; Baniecki et al., 2017; Kim et al., 2019; Hoffmann et al., 2026), which are too few for a verdict. Two of the five are photoemission values that their authors think 0.3 and 0.4 eV too small, and two more junctions were left out since laboratories disagree. Its mean error was 0.58 eV in a value, more than the measured values' mean size of 0.34 eV, and 0.43 eV in a change between two junctions, which beats predicting no change (0.73 eV) only through one of the five. Two barriers calculated as 1.1 eV were measured as 0.16 and 0.30 eV, and one calculated as −0.54 eV as 0.15 eV. HSE06, which hadn't been chosen beforehand, did better on the same five, with 0.37 eV in a value and 0.16 eV in a change. The barrier for electrons did worse than predicting no change, with a mean error of 1.2 eV on six junctions, whose values were derived from valence offsets and gaps, or from tunnelling fits that their authors call underestimates (Kim et al., 2017 and 2019; Cho et al., 2021). Alloys and the gaps are unchecked.", "properties": {"barrier for holes": {"bar": "missed, with too few cases, an error in a change of 0.43 eV, against a bar of 0.35 and 0.73 for predicting no change, and an error in a value of 0.58 eV, against a bar of 0.17", "least_change_taken_as_resolved": "0.75 eV"}}, "failed": {"barrier for electrons": "an error in a change of 0.83 eV, against a bar of 0.13 and 0.27 for predicting no change"}}, "warnings": "An alloy is one small ordered cell, the interfaces are undoped, and the atoms don't vibrate. Whether a layer could be grown, or would relax its strain, separate or take another structure, is untested. Each bulk layer keeps a centre of inversion, so a ferroelectric is calculated unpolarised. The superlattice's free planes can polarise. In five junctions with a titanate, barring their moves in the plane changed the r²SCAN line-up by up to 0.05 eV. Relaxed in the DFT code's r²SCAN, eleven alloys' lattice constants lay from 0.1% below to 0.8% above the interpolated ones, so an alloy's strains can be out by that much. Two B cations in equal amounts are in rock-salt order, whose gap may be far from a random alloy's. The layers share an AO plane at one interface and a BO₂ plane at the other, and the barriers are the mean of the two. Those planes leave no charge even where the cations' valences differ, so any electron gas is left out.", "definitions": "The barrier for electrons is the second layer's conduction edge less the first's, and that for holes is the first's valence edge less the second's. Of the four methods, the last is the result, and the only one that the check against measurements speaks of. The substrate only sets the lattice in the plane. Strain is positive under tension, against a lattice that in an alloy is interpolated linearly between calculated ones.", "barriers_from_the_first_layer_into_the_second_eV": {"r²SCAN": {"electrons": -0.623, "holes": -0.098}, "HSE06": {"electrons": -0.661, "holes": -0.085}, "dielectric-dependent hybrid": {"electrons": -0.659, "holes": -0.139}, "that hybrid with spin–orbit coupling": {"electrons": -0.656, "holes": -0.137}}, "calculated_alignment": "straddling (type I)", "layers": [{"material": "YGa₀.₇₅Sc₀.₂₅O₃", "is_an_ordered_model_of_an_alloy": true, "strains_along_the_cell_vectors_in_the_plane_percent": [0.0, 0.0], "principal_strains_in_the_plane_percent": [0.0, 0.0], "strain_along_the_growth_percent": -0.03, "mean_bonds_A": {"Ga–O": 1.992, "Sc–O": 2.07}, "mean_B_O_B_angles_degrees": {"in the plane": 145.6, "across the plane": 143.4}, "electronic_permittivity_r2scan": 4.25, "share_of_exact_exchange": 0.235, "orbitals_of_the_edges_r2scan": {"valence": {"O 2p": 0.978, "Y 4d": 0.014}, "conduction": {"O 2s": 0.282, "O 2p": 0.112, "Ga 4s": 0.345, "Sc 4s": 0.03, "Y 4s": 0.011, "Y 5s": 0.179, "Y 4d": 0.033}}, "gap_eV": {"r²SCAN": 5.227, "HSE06": 6.228, "dielectric-dependent hybrid": 6.813, "that hybrid with spin–orbit coupling": 6.809}, "structure_before_relaxing_A": {"symbols": ["O", "O", "O", "O", "O", "O", "O", "O", "O", "O", "O", "O", "Ga", "Ga", "Ga", "Sc", "Y", "Y", "Y", "Y"], "cell": [[5.424, 0.0, 0.0], [0.0, 5.424, 0.0], [0.0, 0.0, 7.671]], "positions": [[1.2204, 1.4916, -0.191767], [3.9324, 1.2204, 0.191767], [1.4916, 4.2036, -0.191767], [4.2036, 3.9324, 0.191767], [0.271211, 0.0, 1.91775], [2.440789, 2.712, 1.91775], [1.2204, 1.4916, 4.027267], [3.9324, 1.2204, 3.643733], [1.4916, 4.2036, 4.027267], [4.2036, 3.9324, 3.643733], [-0.271211, 0.0, 5.75325], [2.983211, 2.712, 5.75325], [0.0, 0.0, 0.0], [2.712, 2.712, 0.0], [0.0, 0.0, 3.8355], [2.712, 2.712, 3.8355], [2.712, 0.0, 1.91775], [0.0, 2.712, 1.91775], [2.712, 0.0, 5.75325], [0.0, 2.712, 5.75325]]}, "structure_after_relaxing_A": {"symbols": ["O", "O", "O", "O", "O", "O", "O", "O", "O", "O", "O", "O", "Ga", "Ga", "Ga", "Sc", "Y", "Y", "Y", "Y"], "cell": [[5.424, 0.0, 0.0], [0.0, 5.424, 0.0], [-0.039435, -0.063186, 7.668941]], "positions": [[1.043648, 1.558377, 7.232142], [3.800018, 1.086473, 0.437156], [1.584547, 4.274342, 7.231785], [4.340917, 3.802437, 0.436799], [0.603444, 0.187727, 1.893696], [2.115276, 2.904025, 1.851463], [0.99178, 1.586982, 4.271629], [3.805283, 1.00353, 3.378558], [1.579281, 4.357284, 4.290383], [4.392785, 3.773832, 3.397312], [4.781121, -0.250913, 5.775246], [3.269289, 2.456789, 5.817478], [0.0, 0.0, -0.0], [2.712, 2.712, 0.0], [-0.019718, -0.031593, 3.834471], [2.692282, 2.680407, 3.834471], [2.791998, -0.316481, 1.870814], [-0.077102, 2.372656, 1.893321], [2.592566, 0.253295, 5.798127], [0.037666, 2.988158, 5.77562]]}}, {"material": "LaAl₀.₇₅Ga₀.₂₅O₃", "is_an_ordered_model_of_an_alloy": true, "strains_along_the_cell_vectors_in_the_plane_percent": [0.46, 0.46], "principal_strains_in_the_plane_percent": [0.46, 0.46], "strain_along_the_growth_percent": -0.34, "mean_bonds_A": {"Al–O": 1.912, "Ga–O": 1.967}, "mean_B_O_B_angles_degrees": {"in the plane": 166.9, "across the plane": 166.5}, "electronic_permittivity_r2scan": 4.43, "share_of_exact_exchange": 0.226, "orbitals_of_the_edges_r2scan": {"valence": {"O 2p": 0.939, "La 5p": 0.006, "La 5d": 0.049}, "conduction": {"O 2s": 0.052, "O 2p": 0.04, "La 5d": 0.773, "La 4f": 0.134}}, "gap_eV": {"r²SCAN": 4.506, "HSE06": 5.482, "dielectric-dependent hybrid": 6.014, "that hybrid with spin–orbit coupling": 6.017}, "structure_before_relaxing_A": {"symbols": ["O", "O", "O", "O", "O", "O", "O", "O", "O", "O", "O", "O", "Al", "Al", "Al", "Ga", "La", "La", "La", "La"], "cell": [[5.424, 0.0, 0.0], [0.0, 5.424, 0.0], [0.0, 0.0, 7.614863]], "positions": [[1.2204, 1.4916, -0.190355], [3.9324, 1.2204, 0.190355], [1.4916, 4.2036, -0.190355], [4.2036, 3.9324, 0.190355], [0.271223, 0.0, 1.903716], [2.440777, 2.712, 1.903716], [1.2204, 1.4916, 3.997787], [3.9324, 1.2204, 3.617077], [1.4916, 4.2036, 3.997787], [4.2036, 3.9324, 3.617077], [-0.271223, 0.0, 5.711147], [2.983223, 2.712, 5.711147], [0.0, 0.0, 0.0], [2.712, 2.712, 0.0], [0.0, 0.0, 3.807432], [2.712, 2.712, 3.807432], [2.712, 0.0, 1.903716], [0.0, 2.712, 1.903716], [2.712, 0.0, 5.711147], [0.0, 2.712, 5.711147]]}, "structure_after_relaxing_A": {"symbols": ["O", "O", "O", "O", "O", "O", "O", "O", "O", "O", "O", "O", "Al", "Al", "Al", "Ga", "La", "La", "La", "La"], "cell": [[5.424, 0.0, 0.0], [0.0, 5.424, 0.0], [0.00028, 0.041531, 7.609934]], "positions": [[1.425806, 1.324597, 7.451845], [4.140188, 1.425598, 0.15126], [1.284092, 4.039933, 7.458674], [3.998474, 4.140934, 0.158088], [0.221923, 0.020152, 1.893673], [2.484838, 2.719689, 1.860696], [1.187803, 1.494378, 3.966427], [3.952848, 1.207683, 3.646108], [1.471432, 4.257847, 3.963825], [4.236477, 3.971152, 3.643507], [5.202357, 0.021379, 5.716261], [2.939442, 2.745842, 5.749238], [-0.0, 0.0, 0.0], [2.712, 2.712, -0.0], [0.00014, 0.020765, 3.804967], [2.71214, 2.732765, 3.804967], [2.708674, -0.004667, 1.8866], [-0.001541, 2.705222, 1.886544], [2.715606, 0.046198, 5.723334], [0.001821, 2.760309, 5.72339]]}}], "superlattice": {"thicknesses_A": {"LaAl₀.₇₅Ga₀.₂₅O₃": 20.9, "YGa₀.₇₅Sc₀.₂₅O₃": 24.9}, "atoms_held": [1, 3, 6, 8, 11, 14, 17, 20, 23, 26, 29, 31, 34, 36, 39, 42, 45, 48, 51, 53, 56, 59, 63, 66, 70, 73, 76, 79, 82, 85, 89, 92, 95, 98, 102, 105, 108, 111, 115, 118], "structure_before_relaxing_A": {"symbols": ["O", "O", "O", "O", "O", "O", "O", "O", "O", "O", "O", "O", "O", "O", "O", "O", "O", "O", "O", "O", "O", "O", "O", "O", "O", "O", "O", "O", "O", "O", "O", "O", "O", "Al", "Al", "Al", "Al", "Al", "Al", "Al", "Al", "Ga", "Ga", "Ga", "La", "La", "La", "La", "La", "La", "La", "La", "La", "La", "La", "O", "O", "O", "O", "O", "O", "O", "O", "O", "O", "O", "O", "O", "O", "O", "O", "O", "O", "O", "O", "O", "O", "O", "O", "O", "O", "O", "O", "O", "O", "O", "O", "O", "O", "O", "O", "O", "O", "O", "Ga", "Ga", "Ga", "Ga", "Ga", "Ga", "Ga", "Ga", "Ga", "Ga", "Sc", "Sc", "Sc", "Y", "Y", "Y", "Y", "Y", "Y", "Y", "Y", "Y", "Y", "Y", "Y", "Y"], "cell": [[5.424, 0.0, 0.0], [0.0, 5.424, 0.0], [-0.127394, -0.091144, 45.851377]], "positions": [[1.298132, 1.191922, 45.693288], [1.425806, 1.324597, 7.451845], [1.426086, 1.366128, 15.061779], [4.140468, 1.467129, 7.761194], [4.140748, 1.50866, 15.371128], [1.156418, 3.907258, 45.700117], [1.284092, 4.039933, 7.458674], [1.284372, 4.081464, 15.068608], [3.998754, 4.182465, 7.768022], [3.999034, 4.223996, 15.377956], [0.221923, 0.020152, 1.893673], [0.222203, 0.061683, 9.503607], [0.222483, 0.103214, 17.113541], [2.484838, 2.719689, 1.860696], [2.485118, 2.76122, 9.47063], [2.485398, 2.802751, 17.080564], [1.187803, 1.494378, 3.966427], [1.188083, 1.535909, 11.576361], [1.188363, 1.57744, 19.186295], [3.952848, 1.207683, 3.646108], [3.953128, 1.249214, 11.256042], [3.953408, 1.290745, 18.865976], [1.471432, 4.257847, 3.963825], [1.471712, 4.299378, 11.573759], [1.471992, 4.340909, 19.183693], [4.236477, 3.971152, 3.643507], [4.236757, 4.012683, 11.253441], [4.237037, 4.054214, 18.863375], [5.202357, 0.021379, 5.716261], [5.202637, 0.06291, 13.326195], [2.939442, 2.745842, 5.749238], [2.939722, 2.787373, 13.359172], [2.940002, 2.828904, 20.969106], [0.0, 0.0, 0.0], [0.00028, 0.041531, 7.609934], [0.00056, 0.083062, 15.219868], [2.71228, 2.753531, 7.609934], [2.71256, 2.795062, 15.219868], [0.00014, 0.020765, 3.804967], [0.00042, 0.062296, 11.414901], [0.0007, 0.103827, 19.024835], [2.71214, 2.732765, 3.804967], [2.71242, 2.774296, 11.414901], [2.7127, 2.815827, 19.024835], [2.708674, 5.419333, 1.8866], [2.708954, 0.036864, 9.496534], [2.709234, 0.078395, 17.106468], [-0.001541, 2.705222, 1.886544], [-0.001261, 2.746753, 9.496478], [-0.000981, 2.788284, 17.106412], [2.715606, 0.046198, 5.723334], [2.715886, 0.087729, 13.333268], [0.001821, 2.760309, 5.72339], [0.002101, 2.80184, 13.333324], [0.002381, 2.843371, 20.943258], [1.073994, 1.719977, 22.407755], [1.034559, 1.656791, 30.076696], [0.995124, 1.593605, 37.745637], [3.790929, 1.184887, 23.28171], [3.751494, 1.121701, 30.950651], [3.712059, 1.058515, 38.619592], [3.800018, 1.086473, 0.437156], [1.614893, 4.435942, 22.407398], [1.575458, 4.372756, 30.076339], [1.536023, 4.30957, 37.74528], [4.331828, 3.900851, 23.281353], [4.292393, 3.837665, 30.950294], [4.252958, 3.774479, 38.619235], [4.340917, 3.802437, 0.436799], [0.594355, 0.286141, 24.73825], [0.55492, 0.222955, 32.407191], [0.515485, 0.159769, 40.076132], [2.106187, 3.002439, 24.696017], [2.066752, 2.939253, 32.364958], [2.027317, 2.876067, 40.033899], [0.982691, 1.685396, 27.116183], [0.943256, 1.62221, 34.785124], [0.903821, 1.559024, 42.454065], [3.796194, 1.101944, 26.223112], [3.756759, 1.038758, 33.892053], [3.717324, 0.975572, 41.560994], [1.570192, 4.455698, 27.134937], [1.530757, 4.392512, 34.803878], [1.491322, 4.329326, 42.472819], [4.383696, 3.872246, 26.241866], [4.344261, 3.80906, 33.910807], [4.304826, 3.745874, 41.579748], [4.811467, 5.334687, 20.950859], [4.772032, 5.271501, 28.6198], [4.732597, 5.208315, 36.288741], [4.693162, 5.145129, 43.957682], [3.2602, 2.555203, 28.662032], [3.220765, 2.492017, 36.330973], [3.18133, 2.428831, 43.999914], [-0.009089, 0.098414, 22.844554], [-0.048524, 0.035228, 30.513495], [-0.087959, -0.027958, 38.182436], [2.702911, 2.810414, 22.844554], [2.663476, 2.747228, 30.513495], [2.624041, 2.684042, 38.182436], [2.712, 2.712, -0.0], [-0.028807, 0.066821, 26.679025], [-0.068242, 0.003635, 34.347966], [-0.107677, -0.059551, 42.016907], [2.683193, 2.778821, 26.679025], [2.643758, 2.715635, 34.347966], [2.604323, 2.652449, 42.016907], [2.782909, 5.205933, 24.715368], [2.743474, 5.142747, 32.384309], [2.704039, 5.079561, 40.05325], [5.337809, 2.47107, 24.737875], [5.298374, 2.407884, 32.406816], [5.258939, 2.344698, 40.075757], [2.622912, 0.414895, 20.97374], [2.583477, 0.351709, 28.642681], [2.544042, 0.288523, 36.311622], [2.504607, 0.225337, 43.980563], [0.028577, 3.086572, 28.620174], [-0.010858, 3.023386, 36.289115], [-0.050293, 2.9602, 43.958056]]}, "structure_after_relaxing_A": {"symbols": ["O", "O", "O", "O", "O", "O", "O", "O", "O", "O", "O", "O", "O", "O", "O", "O", "O", "O", "O", "O", "O", "O", "O", "O", "O", "O", "O", "O", "O", "O", "O", "O", "O", "Al", "Al", "Al", "Al", "Al", "Al", "Al", "Al", "Ga", "Ga", "Ga", "La", "La", "La", "La", "La", "La", "La", "La", "La", "La", "La", "O", "O", "O", "O", "O", "O", "O", "O", "O", "O", "O", "O", "O", "O", "O", "O", "O", "O", "O", "O", "O", "O", "O", "O", "O", "O", "O", "O", "O", "O", "O", "O", "O", "O", "O", "O", "O", "O", "O", "Ga", "Ga", "Ga", "Ga", "Ga", "Ga", "Ga", "Ga", "Ga", "Ga", "Sc", "Sc", "Sc", "Y", "Y", "Y", "Y", "Y", "Y", "Y", "Y", "Y", "Y", "Y", "Y", "Y"], "cell": [[5.424, 0.0, 0.0], [0.0, 5.424, 0.0], [-0.127394, -0.091144, 45.851377]], "positions": [[0.982191, 1.488879, 45.464336], [1.425806, 1.324597, 7.451845], [1.401594, 1.388657, 15.048598], [4.140468, 1.467129, 7.761194], [4.110572, 1.4776, 15.385899], [1.39726, 4.252754, 45.472279], [1.284092, 4.039933, 7.458674], [1.305038, 4.1008, 15.045323], [3.998754, 4.182465, 7.768022], [4.025864, 4.192858, 15.387334], [0.315399, 0.067863, 1.86524], [0.222203, 0.061683, 9.503607], [0.274235, 0.102758, 17.120663], [2.39053, 2.772485, 1.864843], [2.485118, 2.76122, 9.47063], [2.433682, 2.826334, 17.090892], [1.301727, 1.378862, 4.021233], [1.188083, 1.535909, 11.576361], [1.20876, 1.562343, 19.264992], [4.054853, 1.302126, 3.617012], [3.953128, 1.249214, 11.256042], [3.954113, 1.293981, 18.784917], [1.364016, 4.144411, 4.018938], [1.471712, 4.299378, 11.573759], [1.523013, 4.398722, 19.32062], [4.142845, 4.064453, 3.612314], [4.236757, 4.012683, 11.253441], [4.258053, 4.046355, 18.765303], [5.178198, 0.028251, 5.719171], [5.202637, 0.06291, 13.326195], [2.962785, 2.751444, 5.752711], [2.939722, 2.787373, 13.359172], [3.088722, 2.645463, 20.944709], [-0.045781, 0.061314, -0.055642], [0.00028, 0.041531, 7.609934], [0.009263, 0.074853, 15.220031], [2.71228, 2.753531, 7.609934], [2.701889, 2.795452, 15.220183], [0.013018, 0.010597, 3.808935], [0.00042, 0.062296, 11.414901], [-0.02228, 0.117397, 19.031154], [2.704974, 2.722246, 3.817455], [2.71242, 2.774296, 11.414901], [2.733393, 2.850418, 19.027813], [2.723051, 5.367259, 1.921701], [2.708954, 0.036864, 9.496534], [2.715807, 0.068518, 17.111231], [-0.020266, 2.648746, 1.906274], [-0.001261, 2.746753, 9.496478], [-0.012316, 2.762678, 17.079482], [2.713373, 0.021934, 5.727111], [2.715886, 0.087729, 13.333268], [0.006993, 2.736132, 5.72364], [0.002101, 2.80184, 13.333324], [0.034329, 2.972636, 20.914994], [1.159143, 1.648041, 22.496961], [1.034559, 1.656791, 30.076696], [0.996051, 1.596425, 37.742884], [3.859283, 1.212502, 23.238246], [3.751494, 1.121701, 30.950651], [3.71294, 1.068013, 38.618969], [3.879436, 1.149386, 0.262745], [1.680342, 4.456847, 22.429173], [1.575458, 4.372756, 30.076339], [1.53384, 4.313761, 37.74106], [4.354584, 3.89821, 23.251103], [4.292393, 3.837665, 30.950294], [4.250611, 3.78364, 38.620024], [4.307504, 3.924571, 0.248394], [0.603406, 0.262528, 24.762385], [0.55492, 0.222955, 32.407191], [0.517913, 0.171613, 40.076382], [2.120765, 3.013315, 24.701901], [2.066752, 2.939253, 32.364958], [2.019913, 2.891711, 40.023955], [0.982242, 1.686564, 27.110235], [0.943256, 1.62221, 34.785124], [0.898067, 1.582983, 42.451635], [3.800741, 1.105966, 26.199683], [3.756759, 1.038758, 33.892053], [3.714566, 0.990264, 41.556707], [1.56348, 4.44543, 27.158079], [1.530757, 4.392512, 34.803878], [1.496117, 4.349192, 42.485762], [4.38434, 3.873084, 26.233299], [4.344261, 3.80906, 33.910807], [4.307607, 3.760638, 41.585392], [4.934414, 5.467761, 20.919657], [4.768007, 5.272328, 28.618056], [4.732597, 5.208315, 36.288741], [4.740526, 5.202182, 43.951046], [3.26405, 2.552379, 28.661265], [3.220765, 2.492017, 36.330973], [3.145053, 2.472107, 43.958924], [0.046889, 0.06355, 22.854987], [-0.048524, 0.035228, 30.513495], [-0.086804, -0.022061, 38.182175], [2.696933, 2.800331, 22.857526], [2.663476, 2.747228, 30.513495], [2.621855, 2.691609, 38.178399], [2.747578, 2.775031, -0.053984], [-0.026209, 0.060659, 26.680805], [-0.068242, 0.003635, 34.347966], [-0.10388, -0.040696, 42.022064], [2.6882, 2.786903, 26.680641], [2.643758, 2.715635, 34.347966], [2.591703, 2.665843, 41.997388], [2.80044, 5.222203, 24.670337], [2.743474, 5.142747, 32.384309], [2.706548, 5.093449, 40.051186], [5.349084, 2.455215, 24.754725], [5.298374, 2.407884, 32.406816], [5.252764, 2.354368, 40.077348], [2.669122, 0.363934, 20.883616], [2.581852, 0.351638, 28.644192], [2.544042, 0.288523, 36.311622], [2.519488, 0.232883, 43.997186], [0.033937, 3.087282, 28.620462], [-0.010858, 3.023386, 36.289115], [-0.062432, 2.979301, 43.956368]]}}, "run_times": ["r²SCAN relaxation of a strained layer in the DFT code, 4 runs (20 atoms): 29 to 100 s each on 16 vCPUs (AMD EPYC, Intel Xeon).", "r²SCAN bands and permittivity of a strained layer in the DFT code, 2 runs (20 atoms): 115 to 123 s each on 16 vCPUs (Intel Xeon).", "r²SCAN, HSE06, dielectric-dependent hybrid and spin–orbit levels of a strained layer in the DFT code, 2 runs (20 atoms): 109 to 155 s each on 16 vCPUs (AMD EPYC).", "r²SCAN relaxation of the superlattice (120 atoms): 176 s on 16 vCPUs (AMD EPYC)."]}